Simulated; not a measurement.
{"formula": "VSb2O5", "space_group": "C2/c", "property": "infrared spectrum", "method": {"name": "r²SCAN+U (U = 1 eV on V), from the harmonic vibrations at Γ and the Born charges, with those charges from Berry phases, and with the electronic permittivity in HSE06", "program": "dft", "known_error": "In our tests of r²SCAN on 200 measured infrared and Raman lines of 41 crystals, half of the frequencies were within 1.6% and nine in ten within 7%, soft ones worst, but no intensity was compared with a measurement; none of those tests was on a magnet."}, "notes": ["In our tests HSE06's electronic permittivity was 5% below the measured one in MnO, and 7 to 25% below PBEsol+U's in four oxides.", "By symmetry, the optical modes are 11Ag + 13Bg, seen in Raman spectra alone; and 10Au + 11Bu, seen in infrared spectra alone.", "Only a few kinds of bond are examined in naming a mode's motion, so it may also stretch others.", "The magnetic order has less symmetry than the atoms, and the modes are averaged over its domains, so any splitting that it causes is left out.", "The lines are at their harmonic, transverse frequencies. Stability away from Γ wasn't calculated. Intensities are areas, averaged over directions and for a mole of the formula as it's written. A relative one has the largest as 100, and is null where symmetry forbids the line. Brackets give the direction of the field that is absorbed. Only the main shares of the kinetic energy are given.", "The values leave out spin–orbit coupling.", "The remaining notes are on the crystal's structure and ground state.", "r²SCAN+U can choose the wrong magnetic order, or give one to a crystal that really has none.", "A U can give moments to a compound with one d electron that really has none, as it does the metal SrVO₃, and VO₂, whose ions really pair."], "caution": "Some of these results are doubtful; see the notes after them.", "structure": {"cell": {"a": 18.068, "b": 4.887, "c": 5.511, "beta": 95.34}, "sites": [["V", "4e", 0, 0.1297, 0.25], ["Sb", "8f", 0.161, 0.2182, 0.6516], ["O", "4e", 0, 0.4563, 0.25], ["O", "8f", 0.0708, 0.0006, 0.0239], ["O", "8f", 0.2055, 0.09, 0.3528]], "relaxed_in": "r²SCAN+U (U = 1 eV on V)", "starting_structure": "a measured one from the Crystallography Open Database"}, "values": {"infrared_active_lines": 21, "strongest_line_cm-1": 518, "its_intensity_km_per_mol": 1286, "total_intensity_km_per_mol": 6473, "highest_polar_longitudinal_frequency_cm-1": 1024, "lines": [{"frequency_cm-1": 51, "symmetry": "Bg", "relative_intensity": null, "raman_active": true, "kinetic_energy": "Sb 53%, O 41%"}, {"frequency_cm-1": 58, "symmetry": "Au (∥ b)", "relative_intensity": 0, "raman_active": false, "kinetic_energy": "Sb 57%, O 25%, V 18%"}, {"frequency_cm-1": 83, "symmetry": "Ag", "relative_intensity": null, "raman_active": true, "kinetic_energy": "Sb 91%"}, {"frequency_cm-1": 83, "symmetry": "Bu (⊥ b)", "relative_intensity": 4, "raman_active": false, "kinetic_energy": "O 39%, V 32%, Sb 28%"}, {"frequency_cm-1": 104, "symmetry": "Bg", "relative_intensity": null, "raman_active": true, "kinetic_energy": "O 50%, Sb 45%"}, {"frequency_cm-1": 124, "symmetry": "Bu (⊥ b)", "relative_intensity": 9, "raman_active": false, "kinetic_energy": "O 70%, Sb 25%"}, {"frequency_cm-1": 129, "symmetry": "Ag", "relative_intensity": null, "raman_active": true, "kinetic_energy": "Sb 61%, O 37%"}, {"frequency_cm-1": 131, "symmetry": "Bg", "relative_intensity": null, "raman_active": true, "kinetic_energy": "Sb 82%"}, {"frequency_cm-1": 146, "symmetry": "Au (∥ b)", "relative_intensity": 1, "raman_active": false, "kinetic_energy": "Sb 62%, O 19%, V 19%"}, {"frequency_cm-1": 149, "symmetry": "Ag", "relative_intensity": null, "raman_active": true, "kinetic_energy": "Sb 64%, O 31%"}, {"frequency_cm-1": 159, "symmetry": "Bu (⊥ b)", "relative_intensity": 0, "raman_active": false, "kinetic_energy": "O 57%, Sb 37%"}, {"frequency_cm-1": 179, "symmetry": "Ag", "relative_intensity": null, "raman_active": true, "kinetic_energy": "O 75%, Sb 19%"}, {"frequency_cm-1": 182, "symmetry": "Bg", "relative_intensity": null, "raman_active": true, "kinetic_energy": "Sb 79%, O 17%"}, {"frequency_cm-1": 190, "symmetry": "Bu (⊥ b)", "relative_intensity": 2, "raman_active": false, "kinetic_energy": "O 95%"}, {"frequency_cm-1": 190, "symmetry": "Au (∥ b)", "relative_intensity": 0, "raman_active": false, "kinetic_energy": "Sb 79%, O 17%"}, {"frequency_cm-1": 220, "symmetry": "Ag", "relative_intensity": null, "raman_active": true, "kinetic_energy": "V 54%, O 29%, Sb 17%"}, {"frequency_cm-1": 229, "symmetry": "Bu (⊥ b)", "relative_intensity": 8, "raman_active": false, "kinetic_energy": "O 56%, Sb 34%"}, {"frequency_cm-1": 260, "symmetry": "Au (∥ b)", "relative_intensity": 2, "raman_active": false, "kinetic_energy": "O 81%"}, {"frequency_cm-1": 263, "symmetry": "Bg", "relative_intensity": null, "raman_active": true, "kinetic_energy": "O 93%"}, {"frequency_cm-1": 276, "symmetry": "Bg", "relative_intensity": null, "raman_active": true, "kinetic_energy": "O 71%, V 21%"}, {"frequency_cm-1": 281, "symmetry": "Bu (⊥ b)", "relative_intensity": 3, "raman_active": false, "kinetic_energy": "O 66%, V 26%"}, {"frequency_cm-1": 303, "symmetry": "Ag", "relative_intensity": null, "raman_active": true, "kinetic_energy": "O 67%, Sb 26%"}, {"frequency_cm-1": 316, "symmetry": "Bg", "relative_intensity": null, "raman_active": true, "kinetic_energy": "O 55%, V 37%"}, {"frequency_cm-1": 334, "symmetry": "Bg", "relative_intensity": null, "raman_active": true, "kinetic_energy": "O 60%, V 38%"}, {"frequency_cm-1": 360, "symmetry": "Au (∥ b)", "relative_intensity": 0, "raman_active": false, "kinetic_energy": "O 87%"}, {"frequency_cm-1": 412, "symmetry": "Bu (⊥ b)", "relative_intensity": 38, "raman_active": false, "kinetic_energy": "O 68%, V 18%"}, {"frequency_cm-1": 425, "symmetry": "Bu (⊥ b)", "relative_intensity": 87, "raman_active": false, "kinetic_energy": "O 64%, V 23%"}, {"frequency_cm-1": 428, "symmetry": "Au (∥ b)", "relative_intensity": 37, "raman_active": false, "kinetic_energy": "O 89%"}, {"frequency_cm-1": 430, "symmetry": "Bg", "relative_intensity": null, "raman_active": true, "kinetic_energy": "V 67%, O 28%"}, {"frequency_cm-1": 454, "symmetry": "Ag", "relative_intensity": null, "raman_active": true, "kinetic_energy": "O 97%"}, {"frequency_cm-1": 460, "symmetry": "Bg", "relative_intensity": null, "raman_active": true, "kinetic_energy": "O 88%"}, {"frequency_cm-1": 481, "symmetry": "Ag", "relative_intensity": null, "raman_active": true, "kinetic_energy": "O 91%"}, {"frequency_cm-1": 518, "symmetry": "Bu (⊥ b)", "relative_intensity": 100, "raman_active": false, "kinetic_energy": "O 68%, V 31%"}, {"frequency_cm-1": 543, "symmetry": "Bg", "relative_intensity": null, "raman_active": true, "kinetic_energy": "O 92%"}, {"frequency_cm-1": 549, "symmetry": "Au (∥ b)", "relative_intensity": 0, "raman_active": false, "kinetic_energy": "O 96%"}, {"frequency_cm-1": 551, "symmetry": "Bu (⊥ b)", "relative_intensity": 70, "raman_active": false, "kinetic_energy": "O 92%"}, {"frequency_cm-1": 593, "symmetry": "Ag", "relative_intensity": null, "raman_active": true, "kinetic_energy": "O 95%"}, {"frequency_cm-1": 605, "symmetry": "Bg", "relative_intensity": null, "raman_active": true, "kinetic_energy": "O 95%"}, {"frequency_cm-1": 610, "symmetry": "Au (∥ b)", "relative_intensity": 8, "raman_active": false, "kinetic_energy": "O 94%"}, {"frequency_cm-1": 658, "symmetry": "Bu (⊥ b)", "relative_intensity": 48, "raman_active": false, "kinetic_energy": "O 81%, V 18%"}, {"frequency_cm-1": 664, "symmetry": "Au (∥ b)", "relative_intensity": 34, "raman_active": false, "kinetic_energy": "O 94%"}, {"frequency_cm-1": 690, "symmetry": "Bg", "relative_intensity": null, "raman_active": true, "kinetic_energy": "O 95%"}, {"frequency_cm-1": 712, "symmetry": "Ag", "relative_intensity": null, "raman_active": true, "kinetic_energy": "O 95%"}, {"frequency_cm-1": 986, "symmetry": "Au (∥ b)", "relative_intensity": 49, "raman_active": false, "kinetic_energy": "O 76%, V 24%", "motion": "stretches V–O"}, {"frequency_cm-1": 1015, "symmetry": "Ag", "relative_intensity": null, "raman_active": true, "kinetic_energy": "O 75%, V 25%", "motion": "stretches V–O"}]}, "ground_state": {"method": "r²SCAN+U", "program": "dft", "energy_above_hull_meV_per_atom": 15, "magnetic_order": "antiferromagnetic"}, "notes_on_the_results": {"notes": ["The second strongest line, at 425 cm⁻¹, is 87% as strong as the strongest, so a small error could make them change places.", "The Born charges, as means over directions and each element's atoms, are 3.35 for V, 3.60 for Sb and −2.11 for O. A line's dipole needn't follow from the mean Born charges, since their principal values run from 2.78 to 4.39 for Sb and from −3.67 to −0.65 for O."]}, "run_times": {"this_property": ["r²SCAN+U finite-difference Γ-point phonons with their ground state (32 atoms, 36 k-points, spin-polarised): 19 min on 16 vCPUs (AMD EPYC).", "r²SCAN+U single point with Berry-phase polarisation, 49 runs (32 atoms, 54 k-points, spin-polarised): 26 s to 1.8 min each on 16 vCPUs, summing to 48 min.", "HSE06 single point (32 atoms, 12 k-points, spin-polarised): 9.8 min on 16 vCPUs (AMD EPYC).", "HSE06 DFPT permittivity and Born charges with their ground state (32 atoms, 12 k-points, further k-points of its own for the field's response, spin-polarised): 7.3 min on 32 vCPUs (AMD EPYC).", "Together these used 24 vCPU-hours."]}}